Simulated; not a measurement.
{"formula": "SnV2(P2O7)2", "space_group": "P1", "property": "refractive index and optical absorption", "method": {"name": "r²SCAN+U by independent particles, moved to HSE06's gap, without excitons, local fields, phonons or spin–orbit coupling", "program": "dft", "known_error": "We have no test on magnets, and in our tests on 54 other crystals with direct gaps over 1.2 eV, it missed the refractive index measured below the gap by 3% on average."}, "notes": ["The onsets share the error of HSE06's gap. In our tests on seven magnetic oxides of Ti or V, HSE06's gap was 0.9 to 2.2 eV wider than the measured one.", "Coordinates of k are in the reciprocal axes of the conventional cell.", "The remaining notes are on the crystal's structure and ground state.", "In our tests on oxides, the gap in r²SCAN with a U missed measured ones by 0.5 eV on average, and was about as often too wide as too narrow.", "r²SCAN+U can choose the wrong magnetic order, or give one to a crystal that really has none."], "caution": "Some of these results are doubtful; see the notes after them.", "structure": {"cell": {"a": 4.834, "b": 7.132, "c": 7.91, "alpha": 89.75, "beta": 86.56, "gamma": 74.26}, "sites": [["Sn", "1a", 0.0287, -0.0023, -0.0065], ["V", "1a", 0.1005, 0.9628, 0.5087], ["V", "1a", 0.595, 0.4747, 0.0115], ["P", "1a", 0.0837, 0.5801, 0.7632], ["P", "1a", 0.1197, 0.3499, 0.2617], ["P", "1a", 0.4781, 0.1932, 0.7146], ["P", "1a", 0.7207, 0.7398, 0.3056], ["O", "1a", 0.0185, 0.7581, 0.6554], ["O", "1a", 0.1777, 0.1747, 0.3723], ["O", "1a", 0.2318, 0.6178, 0.9211], ["O", "1a", 0.2618, 0.0702, 0.7256], ["O", "1a", 0.3114, 0.4086, 0.6598], ["O", "1a", 0.389, 0.4107, 0.2142], ["O", "1a", 0.4803, 0.7962, 0.441], ["O", "1a", 0.5834, 0.2081, 0.8945], ["O", "1a", 0.6299, 0.7234, 0.1256], ["O", "1a", 0.7154, 0.1274, 0.5808], ["O", "1a", 0.819, 0.5119, 0.8071], ["O", "1a", 0.8959, 0.5236, 0.3615], ["O", "1a", 0.9256, 0.8697, 0.3032], ["O", "1a", 0.9679, 0.3103, 0.1021]], "relaxed_in": "r²SCAN+U (U = 1 eV on V)", "starting_structure": "a guess, made by putting other elements into another crystal's structure, and relaxing or resizing it with learned potentials"}, "values": {"refractive_index_at_long_wavelengths": 1.77, "electronic_permittivity": 3.12, "refractive_index_at_589_nm": 1.8, "refractive_index_at_589_nm_by_polarisation": {"at 38° from b": 1.76, "at 52° from a": 1.8, "at 47° from c": 1.83}, "birefringence_at_long_wavelengths": 0.061, "birefringence_at_589_nm": 0.071, "abbe_number": 34, "onset_of_direct_absorption_at_1_per_μm_eV": 3.29, "onset_above_band_gap_eV": 0.13, "onset_of_direct_absorption_at_10_per_μm_eV": 5.48, "direct_absorption_at_589_nm_per_μm": 0, "efficiency_of_an_ideal_solar_cell_0.5_μm_thick_by_direct_absorption_percent": 1.8}, "ground_state": {"method": "r²SCAN+U", "program": "dft", "energy_above_hull_meV_per_atom": 0, "magnetic_order": "ferromagnetic", "kind_of_order_is_decided_in_this_method": false}, "notes_on_the_results": {"notes": ["Every transition is moved up by 1.67 eV, which makes the least direct gap 3.20 eV, as in HSE06. The band gap in HSE06 is 3.16 eV, and without phonons nothing is absorbed between the two.", "The transition across r²SCAN+U's least direct gap, at the zone-boundary point k = (0.5, 0.5, 0), is forbidden or nearly so: its Kane energy 2|p|²/m is under 0.01 eV. The first transition at that point whose mean Kane energy is 1 eV or more lies 2.97 eV higher.", "Some polarisation reaches 1 per μm at 3.26 eV, and at 3.34 eV all of them do, a spread of 0.08 eV. The first polarisation lies at 6° from a and the last at 7° from b, 75° apart.", "Up to 10 eV, the mean ε₂, smoothed by 0.1 eV, has peaks of 0.27 at 3.5 eV, 2.8 at 7.2 eV and 3.1 at 8.5 eV.", "Sunlight (AM1.5G) offers 1.2 mA/cm² above the band gap of 3.16 eV, of which a film 500 nm thick on a mirror, with no reflection at its front, absorbs 0.7. With only the radiative loss of a perfect absorber with that gap, a film's efficiency would be 1.8%. That is as uncertain as the absorption near the edge.", "The shift exceeds the gap that it corrects, so the strength of the absorption near the edge is uncertain. Where that absorption is strong, the index is uncertain too, even at long wavelengths. In a magnet one shift for all transitions is crude, and those within an ion's own shell, which colour many such crystals, are missing.", "The remaining notes are on the crystal's structure and ground state.", "The magnetic order is undecided, since the lowest states are too close to rank with confidence.", "The gap depends on the order: in r²SCAN+U and on the same k-points, another state, with opposed spins and no net moment, has a gap that is 0.14 eV wider."]}, "run_times": {"this_property": ["HSE06 single point with band energies (21 atoms, 32 k-points, bands at 6 k-points, spin-polarised): 2.0 min on 16 vCPUs (AMD EPYC).", "r²SCAN+U single point with independent-particle optics (21 atoms, 192 k-points, 143 bands, k·p interpolation between the k-points, spin-polarised): 2.7 min on 16 vCPUs (AMD EPYC).", "r²SCAN+U single point with independent-particle optics (21 atoms, 192 k-points, 1 k-point for the optics, 40 empty bands, spin-polarised): 3.7 min on 16 vCPUs (AMD EPYC).", "Together these used 2.2 vCPU-hours."]}}